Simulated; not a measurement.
{"formula": "CaYAl3O7", "space_group": "Cmm2", "property": "dielectric response", "method": {"name": "r²SCAN perturbation theory, at 0 K", "program": "dft", "known_error": "In our tests against measurements, in r²SCAN, electronic permittivities of main-group and closed-shell compounds were typically 4% too high (65 crystals), and static ones under 20 were 4% off (85, mostly measured at room temperature)."}, "notes": ["The indices and the reflectance, at normal incidence, hold well below the gap and above the vibrations, and the polarisability is by Clausius and Mossotti's relation. A single permittivity is a mean over directions, and the single index and the reflectance follow from the mean electronic permittivity. The principal indices are listed lowest first, and the birefringence is their spread.", "Tensors have x along a and y in the plane of a and b, and a Born tensor is that of the atom at its site's listed position, with a row for each direction of the field. An element's sites are numbered in the structure's order.", "The listed frequencies are harmonic, at Γ and transverse, with each degenerate set given once, and a negative one is imaginary. Stability away from Γ wasn't calculated.", "The static permittivity is for a cell that keeps its shape, so it leaves out any part from a piezoelectric strain.", "The remaining notes are on the crystal's structure and ground state.", "The gap in r²SCAN is typically 20 to 30% too narrow, by our tests."], "caution": "Some of these results are doubtful; see the notes after them.", "values": {"static_permittivity": 11.7, "electronic_permittivity": 3.07, "ionic_permittivity": 8.65, "refractive_index": 1.75, "principal_refractive_indices": [1.742, 1.746, 1.771], "birefringence": 0.029, "reflectance_below_the_gap": 0.075, "electronic_polarisability_Å3_per_formula_unit": 14.5, "static_permittivity_tensor": [[14.1, 0, 0], [0, 13.3, 0], [0, 0, 7.75]], "electronic_permittivity_tensor": [[3.14, 0, 0], [0, 3.04, 0], [0, 0, 3.05]], "born_charges_e": [{"site": "Ca", "mean": 2.44, "tensor": [[2.37, 0, 0], [0, 2.67, -0.18], [0, -0.19, 2.29]]}, {"site": "Y", "mean": 3.65, "tensor": [[4.21, 0, -0.11], [0, 3.13, 0], [-0.05, 0, 3.61]]}, {"site": "Al1", "mean": 2.63, "tensor": [[2.56, -0.27, 0], [-0.15, 2.92, 0], [0, 0, 2.4]]}, {"site": "Al2", "mean": 2.45, "tensor": [[2.46, 0, 0.06], [0, 2.29, 0], [-0.05, 0, 2.59]]}, {"site": "Al3", "mean": 2.42, "tensor": [[2.4, 0, 0], [0, 2.23, -0.16], [0, 0.04, 2.64]]}, {"site": "O1", "mean": -1.95, "tensor": [[-2.41, 0, 0], [0, -1.58, 0], [0, 0, -1.85]]}, {"site": "O2", "mean": -2.01, "tensor": [[-1.85, 0, 0], [0, -2.05, 0], [0, 0, -2.13]]}, {"site": "O3", "mean": -2.03, "tensor": [[-2.29, 0, -0.24], [0, -1.61, 0], [-0.27, 0, -2.19]]}, {"site": "O4", "mean": -2.0, "tensor": [[-1.97, 0, 0], [0, -1.9, 0.2], [0, 0.23, -2.13]]}, {"site": "O5", "mean": -1.87, "tensor": [[-2.01, 0.17, 0.17], [0.15, -1.84, 0.03], [0.2, -0.05, -1.75]]}, {"site": "O6", "mean": -1.92, "tensor": [[-1.79, 0.05, 0.24], [0.04, -2.12, -0.33], [0.21, -0.33, -1.86]]}], "infrared_active_frequencies_cm-1": [59, 101, 134, 143, 146, 147, 178, 183, 189, 192, 197, 212, 224, 226, 242, 245, 252, 272, 276, 292, 300, 303, 318, 320, 332, 342, 351, 367, 373, 391, 428, 429, 431, 484, 506, 507, 606, 618, 626, 631, 634, 663, 699, 703, 766, 771, 776, 780, 794, 821, 826, 834, 853, 881, 915, 942], "permittivity_that_each_adds": [0.0, 0.03, 0.65, 2.3, 0.01, 1.6, 0.03, 0.01, 0.01, 0.0, 0.0, 0.62, 0.04, 0.03, 0.14, 0.44, 0.07, 0.26, 0.0, 0.04, 0.23, 0.13, 0.08, 0.03, 0.0, 0.0, 0.15, 0.07, 0.46, 0.3, 0.02, 0.01, 0.01, 0.0, 0.01, 0.03, 0.01, 0.04, 0.02, 0.01, 0.04, 0.0, 0.0, 0.02, 0.04, 0.11, 0.11, 0.0, 0.19, 0.16, 0.07, 0.0, 0.0, 0.0, 0.0, 0.02], "other_optical_frequencies_cm-1": [-14, 69, 195, 215, 242, 271, 304, 394, 398, 584, 668, 807, 875], "highest_polar_longitudinal_frequency_cm-1": 968}, "structure": {"cell": {"a": 10.866, "b": 10.878, "c": 5.042}, "sites": [["Ca", "4e", 0, 0.1599, 0], ["Y", "4d", 0.3391, 0, 0.0316], ["Al", "4c", 0.25, 0.25, 0.516], ["Al", "4d", 0.146, 0, 0.4729], ["Al", "4e", 0, 0.3562, 0.5596], ["O", "2a", 0, 0, 0.3347], ["O", "2b", 0, 0.5, 0.7177], ["O", "4d", 0.1529, 0, 0.8146], ["O", "4e", 0, 0.3688, 0.2163], ["O", "8f", 0.1248, 0.2863, 0.7169], ["O", "8f", 0.2214, 0.1225, 0.3118]], "relaxed_in": "r²SCAN", "starting_structure": "a calculated one from the Alexandria database"}, "ground_state": {"method": "r²SCAN", "program": "dft", "energy_above_hull_meV_per_atom": 34, "magnetic_order": "none"}, "notes_on_the_results": {"notes": ["Of the 8.65 that the ions add to the mean permittivity, 2.30 comes from the vibration at 143 cm⁻¹ (kinetic energy 56% Ca and 26% O) and 1.60 from that at 147 cm⁻¹ (56% Ca, 30% O and 14% Al).", "The lowest optical vibration's kinetic energy is 42% O, 39% Y and 18% Ca, and the highest one's 76% O and 24% Al.", "The lowest frequency is too near zero to tell whether the crystal would distort, since for such a vibration a real one under 24 cm⁻¹ can't be told from an imaginary one.", "By site, the lowest vibration's kinetic energy is 39% Y, 22% O5, 18% Ca and 14% O6."]}, "run_times": {"this_property": ["r²SCAN DFPT Γ-point phonons, permittivity and Born charges with their ground state (24 atoms, 45 k-points, further k-points of its own for the field's response): 47 s on 16 vCPUs (Intel Xeon)."]}}